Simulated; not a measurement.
{"material": "amorphous SiO₂/largely crystalline HfO₂ with an oxide layer of 75% Ac and 25% Mg", "family": "dipole layers between amorphous silica and largely crystalline hafnia", "design": {"dopant": "Mg", "codopant": "Ac", "share": 75}, "added_cations_1e14_per_cm2": {"Ac": 5.44, "Mg": 1.81}, "method": "Learned potentials made this structure. NEP89 quenched the two films, and PET-MAD relaxed them, and then, with every mass set to 25 u, melted the middle of the stack at 5000 K, held it at 3200 K for 4.5 ps, cooled it to 1400 K in 9 ps and then to 100 K, and relaxed it. r²SCAN at 500 eV (PAW, Γ point, dipole correction) then relaxed it for up to 12 steps, towards 0.12 eV/Å. Atoms tagged 0 stayed where the potentials put them, and those tagged 2 moved as one body. The undoped stacks' and crystalline oxides' values were calculated beforehand in the DFT code, with the same PAW files. A threshold shift is the vacuum step of a blank, which is the same stack with a layer of HfO₂, less this stack's.", "check_against_measurements": "This method missed its check: for six elements, differences between mean shifts were 0.32 V off, where 0.25 was allowed and predicting no change gives 0.44. That supports a large change's direction, and not its size. The other quantities are unchecked. No measured shift was compared for Ac.", "limits": "There is no silicon channel, gate metal or fixed charge, and the layer was put at the interface by hand. The potentials have no explicit long-range electrostatics. PET-MAD's energies favour large dipoles more than r²SCAN's do, so it probably exaggerates differences between layers. The slab's free faces can set its gap. The melt's height is fixed by an assumed volume for each oxide, which the added thickness mostly repeats.", "note": "This is one small glass. Its step scatters from glass to glass by 0.6 to 1.2 V, depending on the layer, so only the mean of many is a prediction. A state's shares are as the DFT code divides it among the atoms, and another division would give other shares.", "zero_of_the_shifts": "The blank only adds HfO₂ to HfO₂, which should shift nothing, yet its vacuum step lies 0.26 ± 0.05 V from that of the stack with no layer, for an unknown cause. So the zero of these shifts is unsure by about that much, and those from the blank were mostly more negative than the measured ones.", "threshold_shift_of_all_cells_V": {"mean": -0.437, "standard_error": 0.076, "cells": 127, "mean_from_the_stack_with_no_layer": -0.168}, "r2SCAN": {"vacuum_step_hafnia_less_silica_eV": 0.611, "slab_gap_eV": 3.459, "highest_filled_state_shares": {"O": 0.94, "Si": 0.02, "Hf": 0.02, "Ac": 0.02, "Mg": 0.0}, "lowest_empty_state_shares": {"O": 0.7, "Si": 0.22, "Hf": 0.0, "Ac": 0.08, "Mg": 0.01}, "threshold_shift_V": -1.95, "largest_force_left_eV_per_angstrom": 0.082, "dopants": {"Ac": {"effective_coordination_number": 5.4, "oxygen_bond_angstrom": 2.533, "share_of_its_oxygens_on_Si": 0.66, "share_of_its_oxygens_on_Hf": 0.52}, "Mg": {"effective_coordination_number": 3.86, "oxygen_bond_angstrom": 2.012, "share_of_its_oxygens_on_Si": 0.75, "share_of_its_oxygens_on_Hf": 0.38}}, "Si_O_Si_bridges": 38, "oxygens_on_one_Si": 20, "O_O_bonds": 0}, "structure_from_the_learned_potentials": {"cell_angstrom": [10.5, 10.5, 30.0], "elements": "O Si O O O O Si O O O Si O O O Si O O Si O Si O Si O O O Si O Si Si O Si Si O O O O Si O O O O O Si O O O O O Si Si Si Si O O O O O O O O Si O O Si Si Si O O Si O Si O Hf O O O Hf Hf Hf O O O Hf Hf O O O Hf Hf O O Hf O O O O Hf O O Hf Hf Hf O O O O O O Hf O Hf O O O O O Hf O Hf Hf O Hf O Hf O O O O O O Hf O Hf O O O O O Hf Hf O O O O O O O Ac Ac Ac Ac O O O O O Ac O Mg O O Mg Ac", "tags": "1010111101100101101110101000101111011100001000010010101001000001011011002222222111221221121211111221122211222111212121212121212122112212121112111111111111111111111", "positions_angstrom": [[1.238, 3.935, 17.394], [9.276, 6.598, 9.007], [6.825, 1.878, 17.612], [2.996, 5.014, 5.29], [7.288, 4.659, 11.829], [6.999, 9.937, 10.733], [9.131, 7.75, 13.473], [10.302, 1.176, 10.037], [1.563, 6.036, 7.021], [8.457, 6.341, 10.365], [7.81, 3.132, 17.411], [9.256, 2.443, 7.575], [2.486, 1.594, 9.015], [8.302, 6.385, 13.77], [8.118, 1.306, 7.464], [4.939, 1.144, 10.353], [6.459, 7.372, 11.748], [5.619, 5.34, 8.561], [2.453, 0.217, 11.213], [3.431, 0.615, 9.978], [7.208, 2.031, 11.358], [3.418, 9.474, 7.544], [6.294, 1.618, 14.696], [8.483, 7.932, 8.489], [3.133, 1.628, 13.266], [4.455, 5.193, 5.993], [5.246, 6.572, 5.631], [1.819, 4.564, 6.358], [1.865, 2.844, 16.339], [4.248, 5.209, 7.651], [1.86, 1.301, 12.339], [0.26, 2.688, 10.277], [4.332, 6.146, 15.235], [9.649, 8.336, 14.887], [0.328, 7.123, 8.954], [5.697, 5.482, 10.151], [6.68, 8.996, 12.083], [9.507, 3.447, 11.086], [0.644, 3.569, 8.862], [4.739, 2.2, 7.707], [10.146, 8.079, 6.579], [4.772, 8.794, 6.968], [6.993, 6.014, 11.023], [6.522, 4.073, 8.042], [7.016, 1.912, 6.43], [3.622, 9.763, 9.147], [6.17, 6.789, 8.089], [0.932, 2.897, 14.973], [5.922, 2.996, 6.951], [5.887, 7.631, 6.716], [6.583, 0.973, 10.289], [8.675, 8.676, 7.063], [8.269, 3.049, 13.524], [8.685, 10.321, 7.112], [1.459, 2.667, 11.458], [0.257, 4.085, 6.254], [2.465, 3.141, 6.879], [1.796, 5.691, 14.629], [2.119, 8.528, 7.397], [7.323, 1.287, 8.878], [10.026, 3.853, 7.708], [3.101, 0.407, 6.811], [5.366, 3.873, 5.691], [6.886, 3.094, 14.517], [0.922, 7.451, 7.46], [8.111, 3.279, 11.881], [10.318, 7.672, 12.403], [9.201, 5.213, 8.108], [2.77, 6.686, 15.526], [0.57, 0.524, 12.934], [3.167, 1.871, 7.559], [7.318, 8.254, 6.226], [9.691, 2.446, 23.18], [8.336, 9.45, 24.641], [3.085, 5.946, 24.651], [8.336, 5.945, 24.642], [9.704, 5.944, 23.174], [7.034, 4.193, 24.28], [9.703, 9.447, 23.172], [8.992, 6.017, 20.968], [8.791, 8.208, 18.734], [4.34, 0.326, 18.939], [1.789, 7.695, 24.281], [7.041, 7.696, 24.272], [1.92, 5.54, 20.115], [8.277, 0.71, 22.69], [5.886, 2.448, 24.709], [8.171, 0.904, 20.626], [8.087, 7.798, 20.597], [3.027, 4.188, 22.699], [10.137, 4.27, 19.242], [1.781, 0.698, 24.288], [7.474, 3.792, 15.892], [7.165, 6.852, 16.27], [5.998, 9.125, 17.65], [1.433, 1.449, 17.097], [6.218, 0.296, 16.601], [0.633, 2.446, 24.71], [5.556, 4.193, 22.896], [8.478, 4.087, 20.445], [3.387, 4.1, 20.443], [4.451, 5.946, 23.178], [0.308, 4.193, 22.897], [5.896, 5.951, 24.7], [2.434, 6.366, 17.112], [9.688, 2.456, 20.99], [3.04, 7.698, 22.696], [5.555, 0.7, 22.896], [4.439, 2.447, 23.187], [0.1, 9.456, 17.127], [3.179, 0.826, 20.496], [4.193, 5.971, 21.086], [5.897, 9.444, 24.702], [7.175, 2.528, 20.494], [5.566, 7.697, 22.884], [9.523, 9.396, 21.029], [7.034, 0.699, 24.279], [1.087, 7.714, 19.347], [4.451, 9.448, 23.18], [0.888, 5.81, 18.357], [3.077, 2.449, 24.669], [2.801, 7.364, 20.583], [8.278, 4.187, 22.692], [0.312, 2.418, 18.857], [0.644, 5.949, 24.704], [3.959, 9.376, 21.08], [3.085, 9.449, 24.652], [4.3, 2.4, 21.119], [0.307, 0.7, 22.897], [3.026, 0.71, 22.701], [8.645, 8.059, 16.702], [6.982, 9.745, 20.57], [1.783, 4.193, 24.287], [8.328, 2.448, 24.659], [3.852, 7.833, 18.952], [0.318, 7.696, 22.887], [1.631, 10.431, 19.558], [8.291, 7.698, 22.687], [5.384, 9.133, 19.539], [10.465, 9.432, 19.161], [9.968, 6.39, 17.007], [0.643, 9.443, 24.703], [7.968, 9.994, 16.047], [6.377, 7.262, 19.808], [7.577, 4.316, 18.499], [2.591, 8.242, 15.272], [9.48, 0.797, 19.037], [10.231, 9.59, 11.06], [2.792, 9.575, 17.194], [10.038, 0.535, 15.431], [3.429, 4.057, 13.868], [4.424, 0.073, 15.792], [2.016, 2.547, 19.921], [4.309, 4.238, 18.796], [8.184, 8.995, 12.784], [3.378, 3.12, 15.93], [5.371, 5.995, 17.914], [5.866, 4.229, 14.003], [4.659, 0.487, 13.934], [5.511, 9.607, 12.916], [9.348, 2.652, 17.119], [6.386, 6.114, 14.636], [9.997, 4.915, 15.141]]}, "structure_after_r2SCAN": {"cell_angstrom": [10.5, 10.5, 30.0], "elements": "O Si O O O O Si O O O Si O O O Si O O Si O Si O Si O O O Si O Si Si O Si Si O O O O Si O O O O O Si O O O O O Si Si Si Si O O O O O O O O Si O O Si Si Si O O Si O Si O Hf O O O Hf Hf Hf O O O Hf Hf O O O Hf Hf O O Hf O O O O Hf O O Hf Hf Hf O O O O O O Hf O Hf O O O O O Hf O Hf Hf O Hf O Hf O O O O O O Hf O Hf O O O O O Hf Hf O O O O O O O Ac Ac Ac Ac O O O O O Ac O Mg O O Mg Ac", "tags": "1010111101100101101110101000101111011100001000010010101001000001011011002222222111221221121211111221122211222111212121212121212122112212121112111111111111111111111", "positions_angstrom": [[1.401, 4.217, 17.396], [9.276, 6.598, 9.007], [7.002, 2.069, 17.634], [2.996, 5.014, 5.29], [7.295, 4.646, 11.747], [7.005, 9.936, 10.692], [9.147, 7.767, 13.462], [10.338, 1.175, 10.016], [1.563, 6.036, 7.021], [8.458, 6.352, 10.355], [7.923, 3.365, 17.413], [9.256, 2.443, 7.575], [2.486, 1.594, 9.015], [8.272, 6.427, 13.694], [8.118, 1.306, 7.464], [4.965, 1.17, 10.321], [6.457, 7.418, 11.704], [5.619, 5.34, 8.561], [2.512, 0.274, 11.244], [3.459, 0.631, 9.982], [7.243, 2.026, 11.371], [3.418, 9.474, 7.544], [6.37, 1.769, 14.724], [8.483, 7.932, 8.489], [3.256, 1.758, 13.232], [4.455, 5.193, 5.993], [5.246, 6.572, 5.631], [1.819, 4.564, 6.358], [2.01, 3.092, 16.359], [4.248, 5.209, 7.651], [1.961, 1.409, 12.36], [0.282, 2.681, 10.285], [4.48, 6.327, 15.235], [9.679, 8.313, 14.881], [0.328, 7.123, 8.954], [5.68, 5.516, 10.143], [6.724, 9.032, 12.072], [9.527, 3.444, 11.064], [0.644, 3.569, 8.862], [4.739, 2.2, 7.707], [10.146, 8.079, 6.579], [4.772, 8.794, 6.968], [6.997, 6.042, 11.033], [6.522, 4.073, 8.042], [7.016, 1.912, 6.43], [3.622, 9.763, 9.147], [6.17, 6.789, 8.089], [1.067, 3.135, 14.992], [5.922, 2.996, 6.951], [5.887, 7.631, 6.716], [6.611, 0.976, 10.306], [8.675, 8.676, 7.063], [8.32, 3.121, 13.518], [8.685, 10.321, 7.112], [1.514, 2.721, 11.418], [0.257, 4.085, 6.254], [2.465, 3.141, 6.879], [1.926, 5.9, 14.694], [2.119, 8.528, 7.397], [7.323, 1.287, 8.878], [10.026, 3.853, 7.708], [3.101, 0.407, 6.811], [5.366, 3.873, 5.691], [6.949, 3.244, 14.522], [0.922, 7.451, 7.46], [8.14, 3.292, 11.884], [10.362, 7.648, 12.413], [9.201, 5.213, 8.108], [2.936, 6.909, 15.52], [0.677, 0.657, 12.995], [3.167, 1.871, 7.559], [7.318, 8.254, 6.226], [9.818, 2.736, 23.228], [8.464, 9.74, 24.688], [3.213, 6.236, 24.698], [8.463, 6.236, 24.69], [9.831, 6.235, 23.221], [7.162, 4.484, 24.327], [9.831, 9.737, 23.22], [9.146, 6.296, 21.014], [8.938, 8.482, 18.79], [4.496, 0.579, 18.964], [1.916, 7.986, 24.328], [7.168, 7.987, 24.32], [2.06, 5.831, 20.168], [8.405, 1.0, 22.738], [6.014, 2.738, 24.756], [8.331, 1.194, 20.663], [8.241, 8.08, 20.641], [3.155, 4.478, 22.747], [10.312, 4.536, 19.276], [1.909, 0.988, 24.335], [7.532, 3.984, 15.883], [7.356, 7.015, 16.278], [6.166, 9.325, 17.704], [1.554, 1.716, 17.145], [6.339, 0.488, 16.632], [0.761, 2.736, 24.758], [5.684, 4.484, 22.943], [8.649, 4.374, 20.457], [3.529, 4.381, 20.491], [4.579, 6.236, 23.226], [0.435, 4.484, 22.945], [6.023, 6.241, 24.748], [2.637, 6.703, 17.145], [9.832, 2.742, 21.041], [3.167, 7.988, 22.744], [5.683, 0.99, 22.944], [4.567, 2.738, 23.235], [0.21, 9.68, 17.141], [3.336, 1.106, 20.505], [4.331, 6.257, 21.137], [6.024, 9.735, 24.75], [7.342, 2.815, 20.532], [5.694, 7.988, 22.932], [9.684, 9.686, 21.071], [7.162, 0.989, 24.327], [1.274, 8.022, 19.357], [4.578, 9.738, 23.228], [1.092, 6.09, 18.389], [3.205, 2.739, 24.716], [2.954, 7.648, 20.633], [8.406, 4.477, 22.739], [0.488, 2.683, 18.881], [0.772, 6.24, 24.752], [4.113, 9.66, 21.128], [3.212, 9.739, 24.7], [4.437, 2.678, 21.167], [0.435, 0.991, 22.944], [3.154, 1.0, 22.749], [8.775, 8.29, 16.747], [7.142, 10.037, 20.612], [1.91, 4.483, 24.334], [8.455, 2.738, 24.707], [4.016, 8.103, 19.019], [0.446, 7.987, 22.935], [1.757, 10.731, 19.601], [8.418, 7.988, 22.734], [5.544, 9.405, 19.593], [10.597, 9.714, 19.189], [10.135, 6.657, 17.119], [0.771, 9.734, 24.751], [8.095, 10.195, 16.047], [6.53, 7.54, 19.889], [7.727, 4.551, 18.502], [2.781, 8.46, 15.209], [9.631, 1.085, 19.06], [10.413, 9.612, 11.193], [2.907, 9.703, 17.232], [10.164, 0.85, 15.517], [3.501, 4.248, 13.846], [4.564, 0.216, 15.833], [2.177, 2.832, 19.942], [4.434, 4.513, 18.847], [8.245, 9.012, 12.726], [3.521, 3.304, 15.928], [5.529, 6.278, 17.951], [5.943, 4.362, 13.966], [4.763, 0.595, 13.97], [5.592, 9.696, 12.918], [9.482, 2.962, 17.106], [6.487, 6.223, 14.691], [10.088, 5.142, 15.281]]}, "run_times": ["melt and quench of 2 cells with the learned potential PET-MAD, 64 runs (163 atoms): 2,132 to 4,833 s each on 4 vCPUs (AMD EPYC, Intel Xeon).", "r²SCAN relaxation, 127 runs (163 atoms): 269 to 2,180 s each on 16 vCPUs (AMD EPYC, Intel Xeon).", "HSE06 single point, 4 runs (163 atoms): 701 to 1,604 s each on 16 vCPUs (AMD EPYC, Intel Xeon)."]}